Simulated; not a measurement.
{"formula": "Cs2CoBr4Cl2", "space_group": "Immm", "property": "optical response and colour of a metal", "method": {"name": "r²SCAN+U+rVV10 (U = 2.3 eV on Co)", "program": "dft", "known_error": "In our tests on 21 metals, its reflectance near 633 nm missed the measured one by 4 percentage points in the median, but by 19 to 28 in copper, TiN and AuAl₂, and in an earlier test by 38 in VN."}, "notes": ["The spectrum is that of independent particles, without local fields or spin–orbit coupling. The free electrons' damping isn't calculated, but taken as 0.1 eV. The transitions between bands are smeared by 0.1 eV, and their lifetimes, which would smooth peaks and dips, are left out.", "A reflectance is a flat surface's at normal incidence, and the colour is that of its mirror reflection in daylight. They and ε are means over polarisations. The film is free-standing and has that mean ε, and the sunlight is AM1.5G. The sphere is far smaller than the wavelength, and a value for a range is a mean over photon energy. The dip is the lowest clear local minimum from 390 to 750 nm, and its place is only rough.", "These are the figures of the magnetic order that is given, and can change much with that order. The plasma energy and colour can be far off if the moments are false.", "The lowest plasmon is taken as the first energy at which ε₁ rises through zero with an ε₂ under 2, or under 5 if that zero is sharp. The strongest peak of energy loss can lie far higher.", "The remaining notes are on the crystal's structure and ground state.", "r²SCAN+U+rVV10 can choose the wrong magnetic order, or give one to a crystal that really has none.", "With a U, an order of the d orbitals can distort a crystal far more than it really does."], "caution": "The crystal's structure or ground state is in some doubt; see the notes after the results.", "structure": {"cell": {"a": 7.058, "b": 7.092, "c": 10.935}, "sites": [["Cs", "4i", 0, 0, 0.2493], ["Co", "2b", 0, 0.5, 0.5], ["Br", "8n", 0.2512, 0.2507, 0], ["Cl", "4j", 0.5, 0, 0.2087]], "relaxed_in": "r²SCAN+U+rVV10 (U = 2.3 eV on Co)", "starting_structure": "a calculated one from the Alexandria database"}, "values": {"unscreened_plasma_energy_of_free_electrons_eV": 1.7, "polarisation_of_plasmon_and_onset": "along a", "lowest_plasmon_eV": 1.48, "interband_onset_eV": null, "width_of_clear_window_above_plasmon_eV": 1.02, "reflectance_percent": {"450 nm": 18, "550 nm": 9, "633 nm": 5, "650 nm": 5}, "permittivity_at_633_nm": {"ε1": 2.4, "ε2": 0.42}, "dip_in_reflectance": {"wavelength_nm": 700, "reflectance_percent": 3}, "interband_ε2": {"0.5 eV": 13, "0.75 eV": 6.7, "1 eV": 4.9, "1.25 eV": 1.8, "1.5 eV": 0.68, "2 eV": 0.4, "3 eV": 3.8, "5 eV": 0.91}, "colour_CIELAB": {"L*": 35, "a*": 0, "b*": -23, "C*": 23}, "sunlight_absorbed_by_an_opaque_piece_percent": 77, "daylight_through_a_10_nm_film_percent": 94, "width_of_hyperbolic_range_eV": null, "absorption_of_a_small_sphere_in_water_um2_per_um3": {"400 to 700 nm": 7.2, "700 to 1350 nm": 19}, "mean_interband_ε2_from_800_to_2500_nm": 4.5}, "ground_state": {"method": "r²SCAN+U+rVV10", "program": "dft", "energy_above_hull_meV_per_atom": 126, "magnetic_order": "ferromagnetic"}, "notes_on_the_results": {"notes": ["The free electrons' plasma energy is 1.70 eV (2.1 along a, 2.0 along b and 0.4 along c). The plasmon is given for light polarised along a, where the crystal conducts best. With the transitions between bands, the lowest plasmon lies at 1.48 eV, where that polarisation's ε₁ rises through zero and ε₂, with the free electrons' part, is 0.84. By axis, the lowest plasmons are: 1.48 eV along a, 1.50 eV along b and 3.59 eV (a zero at 0.13 eV is too damped) along c.", "Up to 8 eV, the mean ε₂ of the transitions between bands has local peaks of 3.8 at 3.0 eV and 1.3 at 5.3 eV. For light polarised along a, the ε₂ of the transitions between bands is already over 1 at 0.3 eV, the lowest energy that is looked at, so no onset is given. But it falls under 1 higher up. Counting only energies below 5 eV, it stays there longest from 1.28 eV, and that stretch ends at 2.50 eV. It stays under 1 from the plasmon up to 2.50 eV, which is a clear window of 1.02 eV.", "At 633 nm, depending on the polarisation, it reflects 4% along a, 4% along b and 8% along c, a contrast of 4 points.", "Between 0.5 and 5 eV, a small sphere of it in water absorbs with its most prominent peak at 1.19 eV, where its cross-section for each volume is 53 μm² per μm³ and ε is −3.1 + 1.6i for the polarisation that absorbs most. The sphere's plasmon needs ε₁ near −3.5 and a small ε₂.", "From 0.86 eV to 0.94 eV the crystal is hyperbolic: ε₁ is negative for one polarisation and positive for another, and in both larger in size than ε₂. The loss matters least at 0.92 eV, where ε is −6.9 + 6.0i along a, −7.5 + 5.8i along b and 7.5 + 6.1i along c. Its lower end is set by the negative ε₁, and just beyond it ε is −7.9 + 8.0i along b. Its upper end is set by the positive ε₁, and just beyond it ε is 6.8 + 6.9i along c.", "The order of its spins splits polarisations that the structure makes alike, so its contrast between polarisations and any hyperbolic range may owe something to that order, and aren't given as values.", "The remaining notes are on the crystal's structure and ground state.", "The crystal's structure is within 0.1 Å of space group I4/mmm.", "The crystal's relaxation began in space group I4/mmm with 9 atoms in the primitive cell, and didn't keep that symmetry.", "The crystal comes out as a metal with its U, which suits insulators: a U favours moments, and an order of charges or orbitals that would open a gap can be missed."]}, "run_times": {"this_property": ["r²SCAN+U+rVV10 single point with independent-particle optics (9 atoms, 384 k-points, 119 bands, k·p interpolation between the k-points, spin-polarised): 2.5 min on 16 vCPUs (Intel Xeon)."]}}